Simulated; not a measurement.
{"formula": "C8H16Cl2O2Pt", "space_group": "C2/c", "property": "orbital make-up of the electronic states", "method": {"name": "r²SCAN+rVV10, with Löwdin's projections of the states", "program": "our DFT code", "known_error": "In our tests on 61 crystals, our DFT code and VASP agreed within 0.05 eV on a centre and 1 point on a share nine times in ten, but another choice of orbitals often changes a share by 10 to 60% of itself, and typically moves a centre by 0.1 eV, or by 0.3 for an early metal's d and 0.7 for a metal's p."}, "notes": ["Our DFT code projects the states on free atoms' orbitals, made orthogonal by Löwdin's method, and our own script averages over energy, so counts and shares are approximate.", "A shell's centre is the mean energy of the middle 80% of its filled states, over all its element's atoms, and its marks are the means around their 10% and 90% points. Its count includes its share of the bonds, so a formally empty shell has one too.", "Energies are from the valence-band top, and states are counted down to −12 eV. A shell may have gaps between its marks, so its centre is a mean and needn't be a level. Weight in a distant band can pull a mark far out, and the centre too.", "The shares of the highest filled and the lowest empty state are means over any states that are degenerate with them. Those within 0.3 eV can differ, since a flatter band nearby can outweigh that state.", "The rest of the states lies in shells that aren't named, such as most elements' outer s, or in no orbital, as between the atoms. Most metals' empty p shells aren't projected on, so their neighbours' counts and shares take in part of that weight.", "These states are calculated without spin–orbit coupling, which would split Pt 5d.", "The remaining notes are on the crystal's structure and ground state.", "In a crystal of molecules, the gap in r²SCAN+rVV10 was typically 35 to 45% narrower than by G₀W₀ in our tests.", "With spin–orbit coupling a gap in r²SCAN+rVV10 is usually too narrow, so it needn't be nearer the real one than the gap without."], "caution": "Some of these results are doubtful; see the notes after them.", "values": {"filled_shells": {"Pt 5d": {"electrons_per_atom": 8.5, "centre_eV": -1.64, "lower_mark_eV": -5.4, "upper_mark_eV": -0.1}, "H 1s": {"electrons_per_atom": 0.7, "centre_eV": -4.89, "lower_mark_eV": -10.0, "upper_mark_eV": -2.7}, "C 2p": {"electrons_per_atom": 2.9, "centre_eV": -4.83, "lower_mark_eV": -8.2, "upper_mark_eV": -2.4}, "O 2p": {"electrons_per_atom": 3.9, "centre_eV": -5.34, "lower_mark_eV": -8.6, "upper_mark_eV": -2.2}, "Cl 3p": {"electrons_per_atom": 5.6, "centre_eV": -1.31, "lower_mark_eV": -3.4, "upper_mark_eV": -0.2}}, "shares_within_0.3_eV_of_the_valence_band_top_percent": {"Pt 5d": 50, "Cl 3p": 34, "C 2p": 6, "O 2p": 1, "H 1s": 1, "the rest": 7}, "shares_within_0.3_eV_of_the_conduction_band_bottom_percent": {"C 2p": 64, "O 2p": 18, "H 1s": 9, "Cl 3p": 4, "Pt 5d": 2, "the rest": 4}, "shares_of_the_highest_filled_state_percent": {"Pt 5d": 45, "Cl 3p": 40, "C 2p": 8, "H 1s": 1, "the rest": 6}, "shares_of_the_lowest_empty_state_percent": {"C 2p": 65, "O 2p": 17, "H 1s": 9, "Cl 3p": 3, "Pt 5d": 2, "the rest": 4}}, "structure": {"cell": {"a": 15.798, "b": 7.107, "c": 10.458, "beta": 99.59}, "sites": [["Pt", "4e", 0, 0.0254, 0.25], ["H", "8f", 0.0297, 0.4384, 0.4062], ["H", "8f", 0.0287, 0.236, 0.5007], ["H", "8f", 0.1324, 0.4571, 0.6192], ["H", "8f", 0.1278, 0.1608, 0.1019], ["H", "8f", 0.1861, 0.4871, 0.4845], ["H", "8f", 0.1922, 0.2704, 0.5689], ["H", "8f", 0.1928, 0.0008, 0.2087], ["H", "8f", 0.2374, 0.22, 0.1659], ["C", "8f", 0.0696, 0.3184, 0.4469], ["C", "8f", 0.0828, 0.2079, 0.3313], ["C", "8f", 0.1502, 0.3881, 0.5344], ["C", "8f", 0.1798, 0.1478, 0.1838], ["O", "8f", 0.156, 0.2411, 0.2968], ["Cl", "8f", 0.0975, 0.2132, 0.8432]], "relaxed_in": "r²SCAN+rVV10", "starting_structure": "a measured one from the Crystallography Open Database"}, "ground_state": {"method": "r²SCAN+rVV10", "program": "our DFT code", "energy_above_hull_meV_per_atom": 161, "magnetic_order": "none"}, "notes_on_the_results": {"notes": ["What a shell has below the lowest energy that is counted, as in the 2s bands of N, O and F, is left out, so its count can be short. That limit may run through a band here, so the marks and centres of H 1s may depend on it.", "The remaining notes are on the crystal's structure and ground state.", "Its volume ends 6% smaller than in the measured structure from which it began. The calculation leaves out thermal and zero-point expansion."]}, "run_times": {"this_property": ["Our DFT code, r²SCAN+rVV10 single point with density of states (58 atoms, 48 k-points, 486-point k-mesh for the density of states): 1.9 min on 16 vCPUs (AMD EPYC)."]}}